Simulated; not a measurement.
{"material": "amorphous Si₃₆Ca₃₅Al₂₉ oxide", "nominal_atomic_percent": {"Al": 11.58, "Ca": 13.97, "O": 60.08, "Si": 14.37}, "how_its_cells_were_made": "The learned potential PET-MAD-S 1.6 cooled 6 melts of about 102 atoms (starting temperature 3700 to 4300 K) at 82 to 95 K/ps, with its pressure corrected to DFT's, to 45% of their starting temperature, and then to 300 K in a few ps. VASP, in r²SCAN+rVV10 without spin, then relaxed each glass's atoms and volume at 0 K. Springs kept the hot anions from pairing. So fast a quench leaves more disorder than a real glass has, and the composition may really crystallise or unmix.", "cell": "Number 3 of 6. One cell's values scatter about the glass's.", "atoms_in_the_cell": {"Al": 12, "Ca": 15, "O": 63, "Si": 15}, "structure": {"method": "A learned potential's quench, last relaxed in r²SCAN+rVV10 by our DFT code.", "cubic_cell_side_angstrom": 11.224, "positions_angstrom": {"Al": [[8.66, 4.3, 9.16], [2.48, 11.15, 10.8], [2.06, 9.81, 8.47], [7.38, 0.71, 4.81], [0.49, 1.53, 9.45], [4.63, 3.03, 2.35], [7.53, 9.94, 10.73], [5.38, 6.12, 3.5], [8.92, 7.18, 9.27], [2.52, 5.35, 10.92], [3.31, 0.79, 6.44], [0.47, 1.49, 6.46]], "Ca": [[9.97, 4.7, 5.86], [11.19, 8.18, 4.43], [8.66, 1.62, 7.49], [5.84, 1.87, 10.4], [5.7, 10.48, 7.65], [6.11, 9.15, 2.59], [2.48, 3.92, 7.91], [7.9, 3.68, 1.66], [7.33, 6.12, 7.11], [9.32, 7.86, 0.95], [0.12, 3.95, 2.25], [2.91, 8.99, 4.89], [2.0, 0.84, 3.19], [0.41, 6.93, 8.22], [9.53, 11.1, 2.04]], "O": [[10.42, 2.39, 5.63], [0.3, 9.22, 8.33], [10.36, 4.37, 9.68], [1.87, 7.02, 4.93], [1.22, 9.73, 3.37], [3.3, 10.8, 7.67], [0.72, 4.74, 4.22], [3.59, 6.12, 0.78], [4.07, 2.31, 6.88], [9.64, 9.15, 6.24], [9.98, 1.47, 9.52], [4.24, 1.68, 3.49], [3.62, 1.26, 10.84], [3.17, 4.7, 5.54], [7.79, 0.42, 10.32], [7.82, 5.81, 9.45], [8.92, 0.9, 4.05], [9.65, 5.12, 0.99], [0.95, 9.56, 5.93], [6.65, 2.09, 5.55], [4.66, 8.53, 0.75], [9.53, 6.8, 7.68], [8.37, 6.14, 5.13], [5.33, 6.37, 5.26], [2.93, 2.98, 1.59], [4.69, 7.64, 9.45], [7.62, 10.86, 6.2], [0.91, 5.15, 0.31], [1.91, 10.84, 1.16], [4.6, 11.19, 5.52], [6.91, 6.86, 2.95], [5.11, 4.5, 3.13], [3.15, 3.81, 10.28], [11.19, 1.7, 3.1], [0.98, 5.27, 6.76], [2.38, 6.2, 9.38], [9.32, 3.52, 3.53], [2.69, 8.21, 7.79], [6.38, 0.03, 3.57], [10.9, 9.41, 1.27], [1.0, 2.28, 7.94], [4.16, 5.94, 7.57], [6.28, 1.71, 8.06], [4.24, 7.41, 3.0], [10.41, 6.86, 10.35], [10.64, 0.21, 7.08], [8.55, 3.85, 7.48], [1.18, 2.17, 10.95], [3.16, 9.63, 10.12], [7.65, 8.7, 4.6], [7.03, 8.56, 7.19], [5.81, 9.97, 10.08], [1.35, 11.21, 9.49], [2.1, 8.17, 1.44], [7.95, 3.01, 10.21], [5.88, 2.67, 1.21], [9.2, 1.78, 0.94], [4.03, 10.25, 3.21], [5.67, 4.2, 6.68], [9.49, 7.54, 3.15], [8.39, 8.64, 10.03], [7.8, 9.72, 1.22], [1.87, 1.09, 5.52]], "Si": [[8.16, 7.2, 3.97], [9.97, 2.16, 4.06], [1.67, 5.47, 5.28], [4.8, 0.23, 3.9], [3.49, 7.05, 8.54], [1.19, 9.5, 1.78], [10.62, 5.34, 10.94], [4.56, 5.28, 6.13], [3.57, 7.52, 1.53], [5.7, 2.54, 6.79], [8.82, 1.67, 10.62], [8.0, 9.25, 6.12], [4.61, 8.95, 10.41], [10.97, 9.86, 6.94], [2.72, 2.58, 0.04]]}}, "density": {"method": "The volume that VASP's r²SCAN+rVV10 gave after the learned potential's quench.", "known_error": "It was 4% from the measured density (root mean square) in 45 oxide glasses and dense films.", "g_per_cm3": 2.76}, "thermal_conductivity": {"method": "Calculated by the harmonic theory of Allen and Feldman, in r²SCAN+rVV10 without spin, by our plane-wave PAW DFT code. That relaxed the cell's atoms again at its volume, to 0.003 eV/Å, and found its force constants by perturbation theory, at 500 eV and Γ. They were interpolated to 4×4×4 wavevectors, with the long-ranged forces of the Born charges. A mode's diffusivity sums its couplings to the others by the heat flux, and we gave that sum's delta function a Gaussian's standard deviation of 1.2 meV, which is four spacings of the lower half of the modes. The modes have Bose–Einstein statistics, and the structure is frozen at every temperature. Anharmonicity, the long free paths of sound waves, any electrons' heat and a film's interfaces are left out.", "known_error": "It usually reads low, and it failed its check on films. For about 55 bulk oxide glasses at room temperature, it gave a median 0.8 of the measured value, and 0.65 to 1.1 for eight in ten. About a quarter of those were measured as diffusivities, which we multiplied by our own heat capacities. For 19 oxide and nitride films the median was 0.8 too, but that range was 0.5 to 1.6, and it predicted the changes between one laboratory's films no better than assuming none. In–Zn and In–Ga–Zn oxides read 0.45 to 0.75, and no oxide of Hf or Zr could be checked. Other temperatures are nearly unchecked, and the cold values can be much lower still, as Si₃N₄'s was at 100 K.", "at_300_k_w_per_m_k": 0.928, "along_x_y_and_z_at_300_k_w_per_m_k": [0.946, 0.968, 0.87], "by_temperature_w_per_m_k": {"100 K": 0.483, "150 K": 0.669, "200 K": 0.789, "250 K": 0.87, "300 K": 0.928, "400 K": 1.0, "500 K": 1.05, "600 K": 1.08}}, "dielectric_response": {"method": "Perturbation theory in r²SCAN+rVV10 by our DFT code, on a shifted 2×2×2 mesh, with the ions' part from the harmonic modes at Γ. One soft mode can dominate that part in a cell.", "known_error": "These weren't themselves checked against measurements. In 356 oxide cells both constants were a median 2% above those of a method in VASP, whose static constant erred by about 25% against measured oxides. That one was 1.6 to 1.8 times too high for five of nine films with much La or Zr, and only 0.4 to 0.6 of the four highest measured constants, those of Nb₂O₅, SrTa₂O₆, LaLuO₃ and a bismuth borate.", "electronic_dielectric_constant": 2.63, "static_dielectric_constant": 7.96, "mean_born_charges_e": {"Al": 2.62, "Ca": 2.34, "O": -1.77, "Si": 3.0}}, "run_times": ["r²SCAN+rVV10 relaxation, perturbation theory with a field and Allen–Feldman sums in our DFT code (105 atoms): 449 s on 16 vCPUs (AMD EPYC)."]}